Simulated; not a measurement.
{"formula": "C14H12O6S3", "space_group": "C2/c", "property": "relaxed structure and formation energy", "method": {"name": "r²SCAN+rVV10", "program": "dft", "known_error": "On molecular and organic crystals with hydrogen in our tests, none with a Hubbard U, it put 14 formation energies 0.1 eV per atom below their measured enthalpies, and made volumes 5% too small, on average. Its competing phases and elements may have used any of our builds. Put on one zero, their energies agreed within 0.13 meV per atom in nine of ten, but about one magnetic run in fifty ended in another state."}, "notes": ["The hull is built from a list of measured and predicted phases of these elements, in the same method. Most of those were relaxed by a learned potential and then loosely by DFT, which in a few left the potential's cell as it was.", "The formation energy leaves out zero-point energy, which matters with so much hydrogen.", "The cohesive energy is relative to free atoms, and not to free molecules.", "An organic compound can lie far above the hull and still keep, since its bonds change only over high barriers.", "The groups are judged by their atoms' distances, and leave out bonds to metals.", "A label such as C1 counts that element's sites, in the structure's order.", "The formation energy is relative to graphite, H₂ molecules, O₂ molecules and orthorhombic S₈.", "Our list of phases has no other structure of this formula, so none was compared."], "caution": "Some of these results are doubtful; see the notes after them.", "structure": {"cell": {"a": 24.774, "b": 7.072, "c": 8.529, "beta": 103.97}, "sites": [["C", "8f", 0.0235, 0.019, 0.3183], ["C", "8f", 0.0408, 0.1988, 0.3739], ["C", "8f", 0.0874, 0.2005, 0.504], ["C", "8f", 0.105, 0.0178, 0.5467], ["C", "8f", 0.1519, 0.0356, 0.1797], ["C", "8f", 0.1922, 0.4955, 0.3546], ["C", "8f", 0.1989, 0.2862, 0.3369], ["H", "8f", 0.1071, 0.3241, 0.5677], ["H", "8f", 0.1521, 0.4699, 0.8793], ["H", "8f", 0.1952, 0.4304, 0.7451], ["H", "8f", 0.1958, 0.2072, 0.4443], ["H", "8f", 0.2251, 0.4509, 0.954], ["H", "8f", 0.2383, 0.2516, 0.3081], ["O", "8f", 0.0352, 0.4807, 0.1698], ["O", "8f", 0.1543, 0.2225, 0.2034], ["O", "8f", 0.1841, 0.0776, 0.7592], ["S", "4e", 0, 0.3746, 0.25], ["S", "8f", 0.0644, 0.1516, 0.9268]], "relaxed_in": "r²SCAN+rVV10", "before_relaxation": {"source": "a measured one from the Crystallography Open Database", "space_group": "C2/c", "cell": {"a": 25.299, "b": 7.093, "c": 8.761, "beta": 104.9}, "sites": [["C", "8f", 0.0232, 0.0178, 0.3191], ["C", "8f", 0.0397, 0.1967, 0.3734], ["C", "8f", 0.0856, 0.1993, 0.504], ["C", "8f", 0.1027, 0.0176, 0.5456], ["C", "8f", 0.1498, 0.0348, 0.1774], ["C", "8f", 0.1897, 0.4909, 0.3515], ["C", "8f", 0.1972, 0.2844, 0.3319], ["H", "8f", 0.1036, 0.313, 0.5601], ["H", "8f", 0.1545, 0.482, 0.869], ["H", "8f", 0.1914, 0.446, 0.755], ["H", "8f", 0.1947, 0.212, 0.425], ["H", "8f", 0.2201, 0.466, 0.937], ["H", "8f", 0.2305, 0.259, 0.306], ["O", "8f", 0.0343, 0.4762, 0.1736], ["O", "8f", 0.1525, 0.2207, 0.2012], ["O", "8f", 0.1816, 0.0777, 0.7533], ["S", "4e", 0, 0.3712, 0.25], ["S", "8f", 0.0634, 0.1522, 0.9274]]}}, "values": {"formation_energy_eV_per_atom": -0.289, "energy_above_hull_meV_per_atom": 260, "cohesive_energy_eV_per_atom": 4.93, "band_gap_eV": 1.88, "gap_is_direct": true, "least_direct_gap_eV": 1.88, "density_g_per_cm3": 1.71, "volume_Å3_per_atom": 10.36, "magnetic_order": "none", "covalent_groups_of_non_metals_per_formula_unit": {"C14H12O6S3": 1}, "dimensions_of_bonding": 0, "is_polar": false, "nearest_neighbours_Å": {"C–H": 1.08, "C–O": 1.22, "C–C": 1.38, "O–S": 1.44, "C–S": 1.7}, "neighbours": {"C1, C2 and C4": "2 C at 1.38 to 1.46 Å (114 to 126° apart) and 1 S at 1.70 to 1.78 Å", "C3": "1 H at 1.08 Å and 2 C at 1.38 and 1.40 Å (C–C–C 110°)", "C5": "2 O at 1.22 and 1.34 Å and 1 C at 1.46 Å", "C6": "3 H at 1.09 Å and 1 C at 1.50 Å", "C7": "2 H at 1.09 Å (109° apart), 1 O at 1.45 Å and 1 C at 1.50 Å (O–C–C 108°)", "H1, H2, H3, H4, H5 and H6": "1 C at 1.08 to 1.09 Å", "O1": "1 S at 1.44 Å", "O2": "2 C at 1.34 and 1.45 Å (115° apart)", "O3": "1 C at 1.22 Å", "S1": "2 O at 1.44 Å (117° apart) and 2 C at 1.78 Å", "S2": "2 C at 1.70 and 1.73 Å (91° apart)"}, "lowest_mixture_of_other_formulas": [{"formula": "H2O", "space_group": "R-3", "share_of_atoms": 0.514, "formation_energy_eV_per_atom": -1.067, "structure_is_from": "the Materials Project"}, {"formula": "C", "share_of_atoms": 0.4}, {"formula": "S", "share_of_atoms": 0.086}], "energy_above_that_mixture_meV_per_atom": 260}, "measured": ["Measured at 173 K: a = 25.299 Å, b = 7.093 Å, c = 8.761 Å and β = 104.90° (Journal of Organic Chemistry, 2009; COD 4024840). The relaxed volume is 4.5% smaller. In the measured cell, the relaxed fractional coordinates put every atom but H within 0.08 Å of its measured place, and every H within 0.20 Å. A measured place of H is often rough, above all where it was found with X-rays, which hardly see H and put it too near the atom that it is bonded to."], "notes_on_the_results": {"notes": ["DFT reaches this structure both by itself and after a learned potential has taken the relaxation's first steps. No distortion of lower symmetry was looked for, except any that an order of spins or orbitals brings, so the crystal may be unstable against one.", "The strongest bonds, judged by their lengths, form separate C₁₄H₁₂O₆S₃ groups, and the shortest contact between those is H–H at 2.22 Å. Between atoms other than H it is O–O at 3.01 Å.", "No moments survive from a start with parallel spins.", "The band gap is direct, at Γ.", "In our tests on crystals of molecules, so narrow a gap in r²SCAN+rVV10 was typically 25 to 40% narrower than HSE06's, which may itself be too narrow."]}, "run_times": {"relaxation_and_ground_state": ["The learned potential PET-MAD, first guess at the structure, which DFT may not use (70 atoms): 44 s on 4 vCPUs (AMD EPYC).", "r²SCAN+rVV10 single point, 2 runs (70 atoms, 15 k-points, spin-polarised): 9 to 10 s each on 16 vCPUs (AMD EPYC).", "r²SCAN+rVV10 relaxation, 5 runs (70 atoms): from 12 s (15 k-points, 2 steps) to 47 s (64 k-points, 2 steps) on 16 vCPUs, summing to 2.2 min.", "r²SCAN+rVV10 single point with band energies, 2 runs (70 atoms, 15 k-points): 8 s (bands at 12 k-points) and 23 s (bands at 51 k-points) on 16 vCPUs (AMD EPYC).", "Together these used 51 vCPU-minutes."]}}